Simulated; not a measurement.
{"formula": "Ce3Ag4Sn4", "space_group": "Immm", "property": "a calculation that gave no result", "of": {"calculation": "the Boltzmann equation for a magnet"}, "method": {"name": "An attempt at harmonic phonons and their coupling to each spin's electrons by linear response in PBEsol, without spin–orbit coupling, and then at the Boltzmann equation", "program": "dft"}, "notes": ["The remaining notes are on the crystal's structure and ground state.", "r²SCAN leaves the 4f electron of trivalent Ce at the Fermi level, which can make an insulator a metal. A partly filled 4f shell has several states in r²SCAN, and a calculation can end in one that is up to 0.1 eV per atom above the lowest.", "r²SCAN can give a metal moments that are too large, or that the real one lacks, and can choose the wrong order."], "structure": {"cell": {"a": 4.717, "b": 7.391, "c": 15.652}, "sites": [["Ce", "2a", 0, 0, 0], ["Ce", "4j", 0.5, 0, 0.3689], ["Ag", "8l", 0, 0.3073, 0.3311], ["Sn", "4h", 0, 0.193, 0.5], ["Sn", "4i", 0, 0, 0.2161]], "relaxed_in": "r²SCAN", "starting_structure": "a calculated one from the Materials Project"}, "ground_state": {"method": "r²SCAN", "program": "dft", "energy_above_hull_meV_per_atom": 0, "magnetic_order": "antiferromagnetic"}, "notes_on_the_results": {"notes": ["It was stopped before it finished."]}, "run_times": {"this_calculation": ["PBEsol single point (22 atoms, 3×3×3 k-mesh, spin-polarised): 49 s on 4 vCPUs (Intel Xeon).", "PBEsol single point (22 atoms, 200 k-points, spin-polarised): 79 s on 16 vCPUs (Intel Xeon).", "PBEsol relaxation (22 atoms, 75 k-points, spin-polarised, 5 steps): 29 s on 16 vCPUs (AMD EPYC).", "PBEsol DFPT electron–phonon coupling with its ground state and Boltzmann resistivity, unfinished (22 atoms, 108 k-points, 4-point q-mesh, spin-polarised): 20 h on 60 vCPUs (Intel Xeon).", "Together these used 1201 vCPU-hours."]}}